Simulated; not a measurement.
{"formula": "In3Se", "space_group": "Imm2", "property": "orbital make-up of the electronic states", "method": {"name": "r²SCAN+rVV10, with Löwdin's projections of the states", "program": "our DFT code", "known_error": "In our tests on 61 crystals, our DFT code and VASP agreed within 0.05 eV on a centre and 1 point on a share nine times in ten, but another choice of orbitals often changes a share by 10 to 60% of itself, and typically moves a centre by 0.1 eV, or by 0.3 for an early metal's d and 0.7 for a metal's p."}, "notes": ["Our DFT code projects the states on free atoms' orbitals, made orthogonal by Löwdin's method, and our own script averages over energy, so counts and shares are approximate.", "A shell's centre is the mean energy of the middle 80% of its filled states, over all its element's atoms, and its marks are the means around their 10% and 90% points. Its count includes its share of the bonds, so a formally empty shell has one too.", "Energies are from the Fermi level, and states are counted down to −17 eV. A shell may have gaps between its marks, so its centre is a mean and needn't be a level. Weight in a distant band can pull a mark far out, and the centre too.", "Densities of states are of both spins, and are converged to about 5%, except beside narrow peaks and in dips. Those at the Fermi level are averaged over about 0.1 eV, so beside a steep edge they take in its tail.", "The rest of the states lies in shells that aren't named, such as most elements' outer s, or in no orbital, as between the atoms.", "These states are calculated without spin–orbit coupling, which would split In 5p and Se 4p."], "caution": "The crystal's structure or ground state is in some doubt; see the notes after the results.", "values": {"filled_shells": {"In 5s": {"electrons_per_atom": 1.3, "centre_eV": -4.8, "lower_mark_eV": -7.9, "upper_mark_eV": -1.0}, "In 5p": {"electrons_per_atom": 1.6, "centre_eV": null, "lower_mark_eV": null, "upper_mark_eV": -0.7}, "Se 4p": {"electrons_per_atom": 4.4, "centre_eV": -3.27, "lower_mark_eV": -6.0, "upper_mark_eV": -1.2}}, "states_at_the_fermi_level_per_eV_per_atom": 0.31, "mean_states_per_eV_per_atom_in_ranges_from_the_fermi_level": {"−1.5 to 0 eV": 0.39, "−0.3 to 0 eV": 0.33, "0 to 0.3 eV": 0.31, "0 to 1.5 eV": 0.35}, "shares_at_the_fermi_level_percent": {"In 5p": 54, "In 5s": 26, "Se 4p": 16, "the rest": 4}, "states_at_the_fermi_level_per_eV_per_atom_of_its_element": {"In 5s": 0.11, "In 5p": 0.23, "Se 4p": 0.21}}, "structure": {"cell": {"a": 4.119, "b": 11.275, "c": 4.587}, "sites": [["In", "2a", 0, 0, 0], ["In", "4d", 0, 0.2561, 0.2172], ["Se", "2b", 0, 0.5, 0.0657]], "relaxed_in": "r²SCAN+rVV10", "starting_structure": "a calculated one from the Alexandria database"}, "ground_state": {"method": "r²SCAN+rVV10", "program": "our DFT code", "energy_above_hull_meV_per_atom": 84, "magnetic_order": "none"}, "notes_on_the_results": {"notes": ["Part of In 5p lies far down, among the s bands, which pull its lower mark down to −9.9 eV, and can pull its centre too, which comes out at −3.69 eV, so neither is given as a value.", "Within 1.5 eV of the Fermi level the density of states, per eV and atom and averaged over about 0.1 eV, is highest (0.50) at the upper end of that range. Within 1.5 eV of the Fermi level it is lowest (0.29) at −1.45 eV.", "The remaining notes are on the crystal's structure and ground state.", "The crystal's relaxation moved far from the starting structure."]}, "run_times": {"this_property": ["Our DFT code, r²SCAN+rVV10 single point with density of states (4 atoms, 9×9×9 k-mesh, 17×17×17 k-mesh for the density of states): 25 s on 16 vCPUs (AMD EPYC)."]}}